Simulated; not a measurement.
{"formula": "B6P", "space_group": "R-3m", "property": "point defect", "of": {"defect": "B vacancy", "site": ["B", "18h", 0.1046, 0.8954, 0.3826]}, "method": {"name": "HSE06 supercell at one k-point, with the atoms held where r²SCAN left them after a search in PBEsol, and corrected for its size", "program": "VASP 6.6.1, with our DFT code for the band gap and the permittivities, our DFT code for the step to the valence-band top, and pydefect 0.10.1 for the correction", "known_error": "This sort of defect wasn't checked systematically, but donors' levels deeper than 0.1 eV were 0.3 eV from measured ones on average, and anion vacancies' 0.5 eV. Any check of this hybrid's levels against measurement, here or in the notes, used r²SCAN's step from the supercell's highest filled level to the valence-band top. None was repeated with the hybrid's own step, which is used here. That step is calculated in our DFT code, and is taken to be the same in VASP."}, "notes": ["The remaining notes are on the crystal's structure and ground state.", "The gap in r²SCAN is typically 20 to 30% too narrow, by our tests."], "caution": "Some of these results are doubtful; see the notes after them.", "values": {"host_band_gap_eV": 3.22, "stable_charges": [1, 0, -1, -2], "transition_levels": [{"charges": "+1/0", "above_valence_band_eV": 1.08, "below_conduction_band_eV": 2.14}, {"charges": "0/-1", "above_valence_band_eV": 1.78, "below_conduction_band_eV": 1.44}, {"charges": "-1/-2", "above_valence_band_eV": 3.04, "below_conduction_band_eV": 0.17}]}, "structure": {"cell": {"a": 5.98, "c": 11.829}, "sites": [["B", "18h", 0.1046, 0.8954, 0.3826], ["B", "18h", 0.1555, 0.8445, 0.5284], ["P", "6c", 0, 0, 0.0949]], "relaxed_in": "r²SCAN", "starting_structure": "a calculated one from the Materials Project"}, "ground_state": {"method": "r²SCAN", "program": "our DFT code", "energy_above_hull_meV_per_atom": 0, "magnetic_order": "none"}, "notes_on_the_results": {"notes": ["Charges from +3 to −3 were calculated, in a supercell of 112 atoms whose images lie 10.5 Å apart. There, at one mean-value k-point, away from Γ, VASP relaxed 18 defect structures with PBEsol, and then, with r²SCAN, the best at each charge that the defect held. A relaxation stops, often at its first step in the second functional, once it is predicted to gain under 4 meV more in the first or 8 meV in the second, and that gain is counted. One that runs out of steps may have up to 50 meV left. The size correction (after Kumagai and Oba) uses a static permittivity of 7.5 to 7.7 by axis. Of two sites it is on the one that is lowest at a charge of +1, by 0.83 eV in PBEsol. Its other charges were started only there, and on another site its levels may differ.", "VASP then ran HSE06 on five of the defect's structures and on the perfect cell, with the atoms held. Those are the states that were stable in r²SCAN or might become so, and the hybrid hasn't tested any other charge. The valence-band top is the perfect cell's highest level, moved by HSE06's own step from its k-point to the true top, and the gap of 3.2 eV is HSE06's by our DFT code. The step from the perfect cell's highest filled level to the valence-band top is 0.47 eV, by two HSE06 runs in our DFT code on r²SCAN's structures: the perfect supercell at its one k-point, and the crystal's own cell on a k-mesh. Having only one k-point shifts that level, usually downwards through the exact exchange, and counting the step from it cancels that error.", "As the Fermi level rises through the gap, the defect's charge goes from +1 to 0, then −1, then −2. (+1/0) lies 1.08 eV above the valence-band top and 2.14 eV below the conduction-band bottom. (0/−1) lies 1.78 eV above the valence-band top and 1.44 eV below the conduction-band bottom. (−1/−2) lies 3.04 eV above the valence-band top and 0.17 eV below the conduction-band bottom.", "Counting from the valence-band top, the study from r²SCAN's energies, in the same gap, has (+2/+1) at 0.04 eV; (+1/0) at 1.11 eV; (0/−1) at 1.90 eV; (−1/−2) at 3.02 eV.", "At a charge of +1, its 6 nearest B (at first 1.74 to 1.88 Å away) move by up to 0.3 Å outwards and 0.2 Å inwards. At a charge of 0, with one unpaired electron and 68% of the atoms' spin on four B, its 6 nearest B (at first 1.74 to 1.88 Å away) move by up to 0.2 Å outwards and 0.1 Å inwards. At a charge of −1, its 6 nearest B (at first 1.74 to 1.88 Å away) move by up to 0.1 Å outwards and 0.3 Å inwards. At a charge of −2, with one unpaired electron and 64% of the atoms' spin on one B, its 6 nearest B (at first 1.74 to 1.88 Å away) move by up to 0.1 Å outwards and 0.1 Å inwards.", "That near the conduction-band bottom, and at so high a charge, (−1/−2) may not lie in the gap at all, given the error of the correction for the cell's size.", "HSE06 often makes so wide a gap too narrow, by a few tenths of an eV or, in the widest, by over 2 eV, so levels may lie further from one edge or both than is given, and one just inside the true gap may be missed."]}, "run_times": {"this_property": ["Our DFT code, r²SCAN single point (14 atoms, 80 k-points): 5 s on 4 vCPUs (Intel Xeon 6975P-C).", "Our DFT code, HSE06 single point with band energies (14 atoms, 80 k-points, bands at 4 k-points): 27 s on 16 vCPUs (AMD EPYC).", "Our DFT code, r²SCAN single point with band energies (14 atoms, 175 k-points, bands at 4 k-points): 13 s on 4 vCPUs (AMD EPYC 7571).", "Our DFT code, r²SCAN DFPT Γ-point phonons, permittivity and Born charges with their ground state (14 atoms, 5×5×5 k-mesh, further k-points of its own for the field's response): 17 s on 16 vCPUs (AMD EPYC).", "pydefect, finite-size charge corrections, 25 runs: 2 to 4 s each on 4 vCPUs, summing to 74 s.", "Our DFT code, HSE06 single point of the perfect supercell for the step to the valence-band top (112 atoms, 1 k-point): 18 s on 16 vCPUs (Intel Xeon).", "Our DFT code, HSE06 single point with band edges for the step to the valence-band top (14 atoms, 216 k-points): 16 s on 16 vCPUs (Intel Xeon).", "Its runs, timed or not, include those on the perfect crystal, and the semilocal search for the defect's structures."]}}